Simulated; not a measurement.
{"formula": "SrYb2(PO4)2·2H2O", "space_group": "C2/m", "property": "magnetic ground state among collinear orders", "method": {"name": "r²SCAN", "program": "dft", "known_error": "On compounds of Ce, Yb and the actinides in our tests, it told rightly whether a magnet has a net moment or is an antiferromagnet in 29 of 41, and gave moments to 30 of 43 that have no magnetic order. Its competing phases and elements may have used any of our builds. Put on one zero, their energies agreed within 0.13 meV per atom in nine of ten, but about one magnetic run in fifty ended in another state."}, "notes": ["The values leave out spin–orbit coupling.", "r²SCAN binds trivalent Yb too weakly, by about 0.6 eV for each Yb atom beyond its usual error, and divalent YbCl₂ by 0.4, in our tests against measurement."], "caution": "Some of these results are doubtful; see the notes after them.", "structure": {"cell": {"a": 9.159, "b": 6.673, "c": 7.759, "beta": 114.28}, "sites": [["Sr", "2a", 0, 0, 0], ["Yb", "4f", 0.25, 0.25, 0.5], ["H", "4i", 0.0598, 0, 0.6453], ["H", "4i", 0.2355, 0, 0.8032], ["P", "4i", 0.4032, 0, 0.1967], ["O", "4i", 0.1679, 0, 0.6527], ["O", "4i", 0.2754, 0, 0.9933], ["O", "4i", 0.3029, 0, 0.3204], ["O", "8j", 0.0085, 0.3097, 0.2398]], "relaxed_in": "r²SCAN", "starting_structure": "a calculated one from the Open Quantum Materials Database"}, "values": {"magnetic_order": "none", "kind_of_order_is_decided_in_this_method": true, "net_moment_μB_per_formula_unit": 0.0}, "ground_state": {"method": "r²SCAN", "program": "dft", "energy_above_hull_meV_per_atom": 143}, "notes_on_the_results": {"notes": ["No moments survive from a start with parallel spins.", "r²SCAN puts ytterbium's filled 4f states too high, which often closes a gap. In that functional the crystal's electrons nearly fill whole bands, so the real one may well be a semiconductor.", "Spin–orbit coupling takes the ground state's density of states at the Fermi level from 0.17 to 0.00 per eV per atom."]}}